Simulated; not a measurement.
{"formula": "CaC2", "space_group": "C2/m", "property": "orbital make-up of the electronic states", "method": {"name": "r²SCAN, with Löwdin's projections of the states", "program": "our DFT code", "known_error": "In our tests on 61 crystals, our DFT code and VASP agreed within 0.05 eV on a centre and 1 point on a share nine times in ten, but another choice of orbitals often changes a share by 10 to 60% of itself, and typically moves a centre by 0.1 eV, or by 0.3 for an early metal's d and 0.7 for a metal's p."}, "notes": ["Our DFT code projects the states on free atoms' orbitals, made orthogonal by Löwdin's method, and our own script averages over energy, so counts and shares are approximate.", "A shell's centre is the mean energy of the middle 80% of its filled states, over all its element's atoms, and its marks are the means around their 10% and 90% points. Its count includes its share of the bonds, so a formally empty shell has one too.", "Energies are from the valence-band top, and states are counted down to −17 eV. A shell may have gaps between its marks, so its centre is a mean and needn't be a level. Weight in a distant band can pull a mark far out, and the centre too.", "The shares of the highest filled and the lowest empty state are means over any states that are degenerate with them. Those within 0.3 eV can differ, since a flatter band nearby can outweigh that state.", "The rest of the states lies in shells that aren't named, such as most elements' outer s, or in no orbital, as between the atoms. Most metals' empty p shells aren't projected on, so their neighbours' counts and shares take in part of that weight.", "The empty d shell of Ca is projected on for the shares, and not for the counts.", "The d shell of Ca is wide enough to take in part of the neighbours' states, so its weight in the filled states can be too high.", "The remaining notes are on the crystal's structure and ground state.", "The gap in r²SCAN is typically 20 to 30% too narrow, by our tests."], "values": {"filled_shells": {"C 2p": {"electrons_per_atom": 3.3, "centre_eV": -2.08, "lower_mark_eV": -7.0, "upper_mark_eV": -0.7}}, "shares_within_0.3_eV_of_the_valence_band_top_percent": {"C 2p": 66, "Ca 3d": 16, "the rest": 18}, "shares_within_0.3_eV_of_the_conduction_band_bottom_percent": {"Ca 3d": 57, "C 2p": 42, "the rest": 1}, "shares_of_the_highest_filled_state_percent": {"C 2p": 66, "Ca 3d": 20, "the rest": 14}, "shares_of_the_lowest_empty_state_percent": {"Ca 3d": 58, "C 2p": 41, "the rest": 1}}, "structure": {"cell": {"a": 5.489, "b": 5.461, "c": 4.063, "beta": 128.28}, "sites": [["Ca", "2a", 0, 0, 0], ["C", "4i", 0.3946, 0, 0.8058]], "relaxed_in": "r²SCAN", "starting_structure": "a calculated one from the Materials Project"}, "ground_state": {"method": "r²SCAN", "program": "our DFT code", "energy_above_hull_meV_per_atom": 94, "magnetic_order": "none"}, "notes_on_the_results": {"notes": ["The remaining notes are on the crystal's structure and ground state.", "The crystal's relaxation began in space group P-1 with 6 atoms in the primitive cell, and ended within 0.03 Å of the higher symmetry of space group C2/m."]}, "run_times": {"this_property": ["Our DFT code, r²SCAN single point with density of states, 2 runs (3 atoms, 8×8×8 k-mesh, 4,352-point k-mesh for the density of states): 15 s each on 4 vCPUs (AMD EPYC).", "Of these, the runs added for the analysis of the shells (methods run: r²SCAN) used 60 vCPU-seconds.", "Of these, the runs added for the analysis of the band edges (methods run: r²SCAN) used 60 vCPU-seconds.", "A calculation may also rest on runs that weren't added for it."]}}